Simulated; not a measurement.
{"material": "amorphous SiO₂/largely crystalline HfO₂ with an oxide layer of 50% B and 50% V", "family": "dipole layers between amorphous silica and largely crystalline hafnia", "design": {"dopant": "B", "codopant": "V", "share": 50}, "added_cations_1e14_per_cm2": {"B": 3.63, "V": 3.63}, "method": "Learned potentials made this structure. NEP89 quenched the two films, and PET-MAD relaxed them, and then, with every mass set to 25 u, melted the middle of the stack at 5000 K, held it at 3200 K for 4.5 ps, cooled it to 1400 K in 9 ps and then to 100 K, and relaxed it. r²SCAN at 500 eV (PAW, Γ point, dipole correction) then relaxed it for up to 12 steps, towards 0.12 eV/Å. Atoms tagged 0 stayed where the potentials put them, and those tagged 2 moved as one body. The undoped stacks' and crystalline oxides' values were calculated beforehand in the DFT code, with the same PAW files. A threshold shift is the vacuum step of a blank, which is the same stack with a layer of HfO₂, less this stack's.", "check_against_measurements": "This method missed its check: for six elements, differences between mean shifts were 0.32 V off, where 0.25 was allowed and predicting no change gives 0.44. That supports a large change's direction, and not its size. The other quantities are unchecked. No measured shift was compared for B. No measured shift was compared for V.", "limits": "There is no silicon channel, gate metal or fixed charge, and the layer was put at the interface by hand. The potentials have no explicit long-range electrostatics. PET-MAD's energies favour large dipoles more than r²SCAN's do, so it probably exaggerates differences between layers. The slab's free faces can set its gap. The melt's height is fixed by an assumed volume for each oxide, which the added thickness mostly repeats.", "note": "This is one small glass. Its step scatters from glass to glass by 0.6 to 1.2 V, depending on the layer, so only the mean of many is a prediction. A state's shares are as the DFT code divides it among the atoms, and another division would give other shares.", "zero_of_the_shifts": "The blank only adds HfO₂ to HfO₂, which should shift nothing, yet its vacuum step lies 0.26 ± 0.05 V from that of the stack with no layer, for an unknown cause. So the zero of these shifts is unsure by about that much, and those from the blank were mostly more negative than the measured ones. This layer's mean shift is negative from the blank and positive from the stack with no layer, so the calculation doesn't show which way it moves a threshold.", "threshold_shift_of_all_cells_V": {"mean": -0.164, "standard_error": 0.074, "cells": 119, "mean_from_the_stack_with_no_layer": 0.111}, "r2SCAN": {"vacuum_step_hafnia_less_silica_eV": -2.377, "slab_gap_eV": 2.47, "highest_filled_state_shares": {"O": 0.94, "Si": 0.01, "Hf": 0.04, "V": 0.01, "B": 0.01}, "lowest_empty_state_shares": {"O": 0.27, "Si": 0.0, "Hf": 0.05, "V": 0.68, "B": 0.0}, "threshold_shift_V": 0.852, "largest_force_left_eV_per_angstrom": 0.449, "dopants": {"B": {"effective_coordination_number": 3.18, "oxygen_bond_angstrom": 1.394, "share_of_its_oxygens_on_Si": 0.17, "share_of_its_oxygens_on_Hf": 0.58}, "V": {"effective_coordination_number": 3.86, "oxygen_bond_angstrom": 1.716, "share_of_its_oxygens_on_Si": 0.12, "share_of_its_oxygens_on_Hf": 0.59}}, "Si_O_Si_bridges": 45, "oxygens_on_one_Si": 6, "O_O_bonds": 0}, "structure_from_the_learned_potentials": {"cell_angstrom": [10.5, 10.5, 29.0], "elements": "O Si Si O O O Si O O O O Si O Si Si O Si Si O O O Si Si O O O O O O O O O Si O O O Si Si O O O Si O O O O Si O Si O Si O O O O Si O O Si Si O O Si Si O O Si O Si O O O Hf O O Hf O O Hf O O O Hf Hf Hf O O Hf O O Hf O O Hf O O O Hf O O O O O O Hf Hf O O O O O O O O O O O Hf Hf O O O O O O Hf Hf O O Hf O O Hf Hf Hf O O O O Hf O Hf Hf Hf O O V O O O B O O O B O O V V B O O B V O O O O", "tags": "110111100111101011111011101101111001010000000011000001100111110010010000122122112221122122111222111111122111211212221221112122122211222221111221111111111111111111111111", "positions_angstrom": [[1.761, 2.921, 9.562], [1.797, 8.052, 9.258], [0.545, 3.571, 8.696], [1.087, 1.883, 11.875], [10.125, 4.277, 9.844], [8.827, 2.549, 11.982], [5.24, 2.428, 11.77], [4.433, 6.752, 5.11], [5.133, 9.379, 5.605], [8.36, 9.665, 10.462], [4.857, 5.474, 9.355], [8.716, 4.99, 10.186], [9.694, 0.17, 12.462], [8.955, 9.348, 6.746], [6.691, 0.537, 13.937], [5.259, 4.156, 5.165], [0.172, 7.69, 11.803], [8.552, 9.545, 12.078], [1.124, 8.49, 12.83], [5.455, 2.021, 10.19], [8.423, 5.098, 11.756], [8.358, 6.497, 8.0], [3.688, 9.979, 10.841], [6.3, 3.61, 12.148], [3.622, 2.795, 11.752], [4.256, 7.725, 7.547], [8.816, 6.48, 9.538], [4.58, 3.838, 19.419], [6.817, 6.023, 7.923], [5.644, 1.353, 12.955], [9.158, 8.064, 12.251], [7.229, 9.838, 12.956], [5.845, 0.69, 9.302], [9.848, 2.943, 7.722], [9.446, 10.3, 7.96], [3.503, 9.943, 12.449], [4.066, 5.213, 5.543], [2.357, 2.165, 10.879], [5.896, 3.523, 7.576], [5.955, 1.586, 5.65], [10.474, 4.151, 5.433], [6.244, 3.152, 6.03], [1.408, 8.662, 7.783], [2.59, 8.597, 5.542], [10.284, 9.016, 5.82], [8.441, 7.936, 7.32], [7.887, 3.775, 12.503], [9.912, 1.232, 10.035], [6.064, 0.06, 6.264], [7.864, 3.404, 5.843], [1.165, 8.214, 6.25], [2.559, 4.74, 5.096], [1.379, 4.453, 7.599], [7.412, 0.998, 9.052], [2.903, 0.778, 10.269], [1.242, 4.994, 6.047], [0.971, 6.608, 6.079], [2.433, 6.563, 9.036], [10.031, 1.529, 11.63], [8.805, 0.275, 9.357], [5.233, 10.028, 10.282], [7.384, 4.233, 9.578], [9.262, 3.897, 6.508], [3.867, 6.323, 8.336], [2.992, 8.761, 10.062], [5.434, 0.229, 7.764], [4.122, 8.143, 5.949], [0.514, 8.052, 10.249], [6.134, 4.733, 8.637], [9.126, 5.378, 7.149], [7.634, 10.082, 6.107], [3.843, 5.244, 7.142], [5.762, 2.312, 19.568], [5.567, 7.623, 22.088], [5.566, 10.346, 21.894], [1.947, 5.175, 19.799], [9.067, 7.622, 22.086], [7.319, 5.136, 23.849], [2.226, 9.558, 13.947], [0.225, 1.143, 20.246], [9.069, 10.346, 21.895], [0.316, 2.696, 23.899], [9.067, 3.844, 23.476], [8.962, 4.717, 19.806], [9.716, 0.732, 15.616], [3.816, 5.137, 23.849], [9.065, 2.372, 22.086], [5.532, 5.528, 19.762], [3.816, 7.945, 23.901], [7.316, 2.695, 23.904], [9.082, 10.456, 19.455], [9.996, 3.385, 18.071], [8.765, 8.496, 19.221], [9.068, 9.093, 23.478], [0.317, 7.945, 23.9], [0.318, 10.387, 23.851], [2.261, 4.002, 15.974], [0.042, 7.496, 18.47], [8.206, 4.003, 14.044], [3.575, 6.01, 16.033], [7.45, 6.212, 20.272], [3.406, 8.958, 19.971], [7.832, 7.784, 16.333], [0.316, 5.137, 23.849], [2.068, 3.843, 23.476], [7.402, 7.412, 18.195], [3.668, 6.183, 20.253], [9.356, 0.578, 17.624], [7.317, 10.386, 23.851], [1.63, 1.212, 18.256], [6.766, 9.679, 18.046], [9.069, 5.096, 21.891], [1.261, 5.905, 17.931], [2.068, 10.346, 21.894], [5.568, 5.097, 21.893], [5.568, 2.372, 22.088], [0.632, 9.242, 19.293], [5.568, 3.843, 23.476], [7.316, 6.508, 22.375], [3.012, 8.155, 15.11], [9.033, 6.012, 18.236], [7.258, 3.672, 19.764], [2.068, 2.371, 22.086], [5.935, 1.699, 17.67], [3.817, 2.696, 23.902], [3.817, 1.256, 22.377], [0.488, 4.516, 16.526], [7.318, 7.945, 23.903], [2.066, 5.097, 21.893], [2.067, 9.093, 23.477], [0.327, 6.37, 20.27], [7.937, 1.357, 14.606], [0.316, 6.507, 22.375], [5.568, 9.093, 23.478], [0.316, 1.257, 22.376], [2.066, 7.623, 22.084], [3.817, 10.387, 23.852], [10.172, 8.106, 16.651], [2.107, 3.542, 18.653], [2.115, 10.431, 19.75], [5.799, 0.009, 15.256], [7.316, 1.257, 22.377], [3.816, 6.508, 22.375], [5.192, 9.536, 19.769], [9.768, 2.949, 15.55], [4.324, 10.139, 17.792], [1.06, 5.461, 13.567], [5.668, 7.685, 19.254], [6.255, 5.645, 17.802], [1.034, 0.291, 14.94], [8.995, 8.423, 15.997], [7.274, 0.849, 20.166], [4.11, 1.049, 20.182], [7.575, 3.618, 16.254], [8.48, 3.385, 15.214], [6.301, 5.704, 15.057], [2.676, 6.135, 13.876], [6.187, 4.717, 16.262], [0.743, 2.556, 18.959], [3.466, 4.621, 16.021], [0.429, 6.113, 12.044], [0.328, 3.774, 20.341], [3.094, 6.811, 15.014], [5.73, 0.122, 17.031], [4.611, 3.884, 16.161], [8.977, 9.473, 15.15], [1.163, 3.908, 13.382], [0.101, 5.723, 15.038]]}, "structure_after_r2SCAN": {"cell_angstrom": [10.5, 10.5, 29.0], "elements": "O Si Si O O O Si O O O O Si O Si Si O Si Si O O O Si Si O O O O O O O O O Si O O O Si Si O O O Si O O O O Si O Si O Si O O O O Si O O Si Si O O Si Si O O Si O Si O O O Hf O O Hf O O Hf O O O Hf Hf Hf O O Hf O O Hf O O Hf O O O Hf O O O O O O Hf Hf O O O O O O O O O O O Hf Hf O O O O O O Hf Hf O O Hf O O Hf Hf Hf O O O O Hf O Hf Hf Hf O O V O O O B O O O B O O V V B O O B V O O O O", "tags": "110111100111101011111011101101111001010000000011000001100111110010010000122122112221122122111222111111122111211212221221112122122211222221111221111111111111111111111111", "positions_angstrom": [[1.731, 2.87, 9.556], [1.826, 8.059, 9.238], [0.545, 3.571, 8.696], [1.062, 1.767, 11.87], [10.134, 4.274, 9.851], [8.752, 2.502, 11.815], [5.172, 2.463, 11.655], [4.433, 6.752, 5.11], [5.133, 9.379, 5.605], [8.333, 9.662, 10.437], [4.857, 5.474, 9.356], [8.727, 4.992, 10.185], [9.618, 0.179, 12.494], [8.955, 9.348, 6.746], [6.564, 0.484, 13.794], [5.259, 4.156, 5.165], [0.177, 7.734, 11.736], [8.522, 9.529, 12.043], [1.133, 8.494, 12.792], [5.366, 2.047, 10.083], [8.432, 5.066, 11.767], [8.358, 6.497, 8.0], [3.734, 9.95, 10.81], [6.223, 3.649, 11.977], [3.564, 2.798, 11.708], [4.256, 7.725, 7.547], [8.823, 6.483, 9.542], [4.901, 3.443, 19.084], [6.817, 6.023, 7.923], [5.615, 1.383, 12.832], [9.166, 8.069, 12.212], [7.17, 9.787, 12.887], [5.848, 0.705, 9.273], [9.848, 2.943, 7.722], [9.446, 10.3, 7.96], [3.595, 9.864, 12.423], [4.066, 5.213, 5.543], [2.312, 2.113, 10.867], [5.896, 3.523, 7.576], [5.955, 1.586, 5.65], [10.474, 4.151, 5.433], [6.244, 3.152, 6.03], [1.408, 8.662, 7.783], [2.59, 8.597, 5.542], [10.284, 9.016, 5.82], [8.441, 7.936, 7.32], [7.805, 3.714, 12.38], [9.948, 1.162, 10.012], [6.064, 0.06, 6.264], [7.864, 3.404, 5.843], [1.165, 8.214, 6.25], [2.559, 4.74, 5.096], [1.379, 4.453, 7.599], [7.416, 1.041, 9.068], [2.901, 0.733, 10.283], [1.242, 4.994, 6.047], [0.971, 6.608, 6.079], [2.425, 6.555, 9.033], [9.995, 1.494, 11.594], [8.792, 0.27, 9.338], [5.281, 10.047, 10.284], [7.397, 4.24, 9.57], [9.262, 3.897, 6.508], [3.867, 6.323, 8.336], [3.055, 8.73, 10.03], [5.434, 0.229, 7.764], [4.122, 8.143, 5.949], [0.533, 8.159, 10.213], [6.134, 4.733, 8.637], [9.126, 5.378, 7.149], [7.634, 10.082, 6.107], [3.843, 5.244, 7.142], [6.005, 1.907, 19.362], [5.786, 7.168, 21.824], [5.784, 9.891, 21.63], [2.106, 4.802, 19.514], [9.285, 7.168, 21.822], [7.537, 4.682, 23.585], [2.338, 9.442, 13.897], [0.503, 0.719, 19.992], [9.288, 9.891, 21.63], [0.534, 2.241, 23.635], [9.285, 3.389, 23.212], [9.214, 4.281, 19.537], [9.825, 0.516, 15.513], [4.034, 4.682, 23.585], [9.283, 1.917, 21.822], [5.735, 5.16, 19.508], [4.034, 7.49, 23.637], [7.535, 2.24, 23.64], [9.348, 10.015, 19.264], [10.204, 2.977, 17.876], [8.928, 8.085, 18.868], [9.286, 8.638, 23.214], [0.536, 7.49, 23.636], [0.536, 9.933, 23.587], [1.956, 3.882, 15.755], [0.228, 7.13, 18.182], [8.009, 3.68, 13.945], [3.447, 5.788, 15.886], [7.702, 5.755, 19.962], [3.679, 8.542, 19.875], [8.018, 7.402, 15.997], [0.534, 4.683, 23.585], [2.286, 3.388, 23.211], [7.572, 6.974, 17.835], [3.866, 5.754, 19.985], [9.529, 0.23, 17.478], [7.535, 9.931, 23.587], [1.817, 0.812, 17.972], [6.732, 9.203, 17.607], [9.287, 4.642, 21.627], [1.379, 5.532, 17.716], [2.286, 9.891, 21.63], [5.786, 4.642, 21.629], [5.786, 1.917, 21.824], [0.874, 8.822, 19.037], [5.786, 3.389, 23.212], [7.535, 6.053, 22.111], [3.097, 8.029, 15.074], [9.245, 5.527, 17.798], [7.588, 3.144, 19.559], [2.286, 1.916, 21.822], [6.014, 1.223, 17.49], [4.035, 2.241, 23.638], [4.035, 0.802, 22.113], [0.129, 4.326, 16.262], [7.536, 7.49, 23.639], [2.284, 4.642, 21.628], [2.285, 8.638, 23.212], [0.429, 5.96, 20.006], [7.825, 1.276, 14.548], [0.534, 6.052, 22.111], [5.786, 8.638, 23.214], [0.534, 0.802, 22.112], [2.285, 7.168, 21.82], [4.035, 9.932, 23.588], [10.326, 7.79, 16.374], [2.406, 3.12, 18.501], [2.411, 9.998, 19.441], [5.626, -0.139, 15.023], [7.534, 0.802, 22.113], [4.035, 6.053, 22.111], [5.44, 9.13, 19.542], [9.545, 2.642, 15.434], [4.257, 9.773, 17.696], [0.971, 5.396, 13.375], [5.933, 7.298, 19.053], [6.343, 5.304, 17.532], [1.141, 0.162, 14.908], [9.145, 8.132, 15.725], [7.459, 0.307, 19.894], [4.314, 0.67, 19.963], [7.212, 3.132, 16.03], [8.137, 2.746, 14.955], [6.054, 5.242, 14.804], [2.526, 6.14, 13.767], [5.947, 4.314, 16.062], [1.011, 2.164, 18.703], [3.205, 4.412, 15.88], [0.424, 6.148, 11.876], [0.556, 3.358, 20.113], [3.034, 6.679, 14.926], [5.632, -0.277, 16.801], [4.297, 3.603, 16.09], [9.056, 9.286, 15.01], [1.202, 3.887, 13.032], [-0.155, 5.503, 14.725]]}, "run_times": ["melt and quench of 2 cells with the learned potential PET-MAD, 64 runs (168 atoms): 3,073 to 8,856 s each on 4 vCPUs (AMD EPYC, Intel Xeon).", "r²SCAN relaxation, 128 runs (168 atoms): 133 to 904 s each on 16 vCPUs (AMD EPYC, Intel Xeon).", "HSE06 single point, 4 runs (168 atoms): 426 to 1,150 s each on 16 vCPUs (AMD EPYC, Intel Xeon)."]}